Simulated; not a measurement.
{"formula": "Na2BaAl4Si4O16", "space_group": "Iba2", "property": "refractive index and optical absorption", "method": {"name": "r²SCAN by independent particles, moved to HSE06's gap, without excitons, local fields, phonons or spin–orbit coupling", "program": "dft", "known_error": "In our tests on 54 crystals with direct gaps over 1.2 eV, it missed the refractive index measured below the gap by 3% on average, while Abbe numbers were about a quarter too high, and absorption near the edge was often only half the measured."}, "notes": ["The onsets share the error of HSE06's gap. In our tests on 19 crystals other than halides to which it gave over 6 eV, HSE06 missed the measured gap, mostly an edge of absorption, by 0.65 eV on average, and was usually too narrow.", "The remaining notes are on the crystal's structure and ground state.", "The gap in r²SCAN is typically 20 to 30% too narrow, by our tests."], "structure": {"cell": {"a": 8.529, "b": 9.984, "c": 16.782}, "sites": [["Na", "8c", 0.0384, 0.1749, 0], ["Ba", "4a", 0, 0, 0.2502], ["Al", "8c", 0.0707, 0.3132, 0.3415], ["Al", "8c", 0.2223, 0.446, 0.0932], ["Si", "8c", 0.0775, 0.3062, 0.6582], ["Si", "8c", 0.2349, 0.4414, 0.9073], ["O", "8c", 0.0037, 0.2907, 0.7464], ["O", "8c", 0.0511, 0.3535, 0.0929], ["O", "8c", 0.0753, 0.3555, 0.9098], ["O", "8c", 0.122, 0.1513, 0.3737], ["O", "8c", 0.1269, 0.1552, 0.6309], ["O", "8c", 0.2137, 0.0116, 0.4968], ["O", "8c", 0.2229, 0.4119, 0.655], ["O", "8c", 0.2241, 0.4294, 0.3484]], "relaxed_in": "r²SCAN", "starting_structure": "a measured one from the Crystallography Open Database"}, "values": {"refractive_index_at_long_wavelengths": 1.55, "electronic_permittivity": 2.41, "refractive_index_at_589_nm": 1.56, "refractive_index_at_589_nm_by_polarisation": {"along a": 1.56, "along b": 1.57, "along c": 1.56}, "birefringence_at_long_wavelengths": 0.005, "birefringence_at_589_nm": 0.005, "abbe_number": 75, "onset_of_direct_absorption_at_1_per_μm_eV": 7.54, "onset_above_band_gap_eV": 0.88, "onset_of_direct_absorption_at_10_per_μm_eV": 8.19, "direct_absorption_at_589_nm_per_μm": 0, "efficiency_of_an_ideal_solar_cell_0.5_μm_thick_by_direct_absorption_percent": 0.0}, "measured": ["Measured on Na2BaAl4Si4O16 (banalsite, Ibam): refractive index 1.5695 (at 589 nm, least principal value).", "Measured on BaNa2Al4Si4O16 (banalsite, Ibam): refractive index 1.5695 (at 589 nm, least principal value, natural mineral, near-ideal composition).", "Measured on Na2BaAl4Si4O16 (banalsite, Ibam): refractive index 1.571 (at 589 nm, middle principal value).", "Measured on BaNa2Al4Si4O16 (banalsite, Ibam): refractive index 1.5775 (at 589 nm, greatest principal value, natural mineral, near-ideal composition).", "Measured on Na2BaAl4Si4O16 (banalsite, Ibam): refractive index 1.5775 (at 589 nm, greatest principal value).", "Measured on BaNa2Al4Si4O16 (banalsite, Ibam): refractive index 1.571 (at 589 nm, middle principal value, natural mineral, near-ideal composition)."], "ground_state": {"method": "r²SCAN", "program": "dft", "energy_above_hull_meV_per_atom": 0, "magnetic_order": "none"}, "notes_on_the_results": {"notes": ["Every transition is moved up by 1.14 eV, which makes the least direct gap 6.65 eV, as in HSE06. That is also its band gap.", "The transition across r²SCAN's least direct gap, at Γ, is weak: its Kane energy 2|p|²/m is 0.02 eV, as a mean over polarisations (0.00 along a, 0.07 along b and 0.00 along c). The first transition at that point whose mean Kane energy is 1 eV or more lies 1.10 eV higher.", "Direct absorption that is under 1 per μm, but can still matter in a thick piece, begins at the least direct gap of 6.65 eV.", "Some polarisation reaches 1 per μm at 7.40 eV, and at 7.82 eV all of them do, a spread of 0.42 eV. By axis, it is first reached at 7.40 eV along a, 7.50 eV along b and 7.82 eV along c.", "Up to 14 eV, the mean ε₂, smoothed by 0.1 eV, has peaks of 2.2 at 10.3 eV and 2.6 at 11.9 eV."]}, "run_times": {"this_property": ["HSE06 single point with band energies (54 atoms, 12 k-points, bands at 3 k-points): 55 s on 32 vCPUs (AMD EPYC).", "r²SCAN single point with independent-particle optics (54 atoms, 32 k-points, 328 bands, k·p interpolation between the k-points): 88 s on 16 vCPUs (AMD EPYC).", "r²SCAN single point with independent-particle optics (54 atoms, 32 k-points, 1 k-point for the optics, 117 empty bands): 59 s on 16 vCPUs (AMD EPYC).", "Together these used 69 vCPU-minutes."]}}